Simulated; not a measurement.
{"formula": "Ti2NiP", "space_group": "P2_1/m", "property": "electric field gradients and quadrupole couplings", "method": {"name": "r²SCAN", "program": "our DFT code", "known_error": "In our tests on 74 crystals, 83 quadrupole couplings of various elements lay typically 10% from the measured ones, and within 25% four times in five, though small ones can be far off."}, "notes": ["The gradients are for atoms at rest. Vzz is the tensor's principal value of largest size. A coupling is the size of eQVzz/h, for the isotope's tabulated quadrupole moment Q (Stone, IAEA, INDC(NDS)-0833, 2021). A site's number counts its element's sites in the structure's order.", "The gradient at Ni is less sure than the known error says. In our repeats of gradients over 0.3 × 10²¹ V/m² that passed our other checks, our DFT code's and VASP's sizes differed by over a quarter at 17 of 48 sites of Ni and 12 of 44 of Ir, against 4% of all others."], "caution": "Some of these results are doubtful; see the notes after them.", "structure": {"cell": {"a": 4.89, "b": 3.462, "c": 6.971, "beta": 109.75}, "sites": [["Ti", "2e", 0.2205, 0.25, 0.4261], ["Ti", "2e", 0.7172, 0.25, 0.9271], ["Ni", "2e", 0.6396, 0.25, 0.2973], ["P", "2e", 0.138, 0.25, 0.7915]], "relaxed_in": "r²SCAN", "starting_structure": "a calculated one from the Alexandria database"}, "values": {"sites": {"Ti1": {"Vzz_1e21_V_per_m2": -1.66, "asymmetry": 0.08, "Vzz_axis": "at 14° to its shortest bond (to Ni)", "isotope": "49Ti", "quadrupole_coupling_size_MHz": 9.9, "highest_NQR_line_MHz": 2.12}, "Ti2": {"Vzz_1e21_V_per_m2": 0.63, "asymmetry": 0.71, "Vzz_axis": "at 62° to its shortest bond (to P)", "isotope": "49Ti", "quadrupole_coupling_size_MHz": 3.75, "highest_NQR_line_MHz": 0.76}, "Ni": {"Vzz_1e21_V_per_m2": -2.77, "asymmetry": 0.11, "isotope": "61Ni", "quadrupole_coupling_size_MHz": 10.8, "highest_NQR_line_MHz": 5.43}, "P": {"Vzz_1e21_V_per_m2": 0.7, "asymmetry": 0.35}}}, "ground_state": {"method": "r²SCAN", "program": "our DFT code", "energy_above_hull_meV_per_atom": 38, "magnetic_order": "none"}, "notes_on_the_results": {"notes": ["At Ni and P, a coarser mesh of k-points may change the gradient by up to a quarter, or by 0.04 × 10²¹ V/m² where it is small."]}, "run_times": {"this_property": ["Our DFT code, r²SCAN single point with electric field gradients, 2 runs (8 atoms): 18 s (1,584 k-points) and 34 s (3,528 k-points) on 16 vCPUs (AMD EPYC)."]}}